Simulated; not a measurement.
{"formula": "LiCrMo2O8", "space_group": "P-1", "property": "magnetic ground state among collinear orders", "method": {"name": "r²SCAN+U (U = 1 eV on Cr and 2.7 eV on Mo)", "program": "dft", "known_error": "On oxides and halides with a U in our tests, it told rightly whether a magnet has a net moment or is an antiferromagnet in 158 of 184, missed measured ordered moments by 0.3 μB on average, and gave an order to 10 of 11 that really have none. Its competing phases and elements may have used one too. Put on one zero, their energies agreed within 0.13 meV per atom in nine of ten, but about one magnetic run in fifty ended in another state."}, "notes": ["The moments are spins alone, and a site's is that within a sphere whose radius is about 0.4 of its atom's shortest bond.", "In our tests on oxides, the gap in r²SCAN with a U missed measured ones by 0.5 eV on average, and was about as often too wide as too narrow."], "caution": "Some of these results are doubtful; see the notes after them.", "structure": {"cell": {"a": 6.704, "b": 7.147, "c": 7.251, "alpha": 91.08, "beta": 110.11, "gamma": 105.51}, "sites": [["Li", "2i", 0.2268, 0.0495, 0.2443], ["Cr", "2i", 0.4088, 0.6006, 0.8231], ["Mo", "2i", 0.176, 0.5313, 0.2815], ["Mo", "2i", 0.3315, 0.0747, 0.7834], ["O", "2i", 0.0936, 0.9821, 0.8327], ["O", "2i", 0.1167, 0.5529, 0.8502], ["O", "2i", 0.2402, 0.5346, 0.5389], ["O", "2i", 0.2493, 0.0755, 0.5329], ["O", "2i", 0.282, 0.7714, 0.2427], ["O", "2i", 0.3087, 0.3657, 0.2194], ["O", "2i", 0.4234, 0.3393, 0.8887], ["O", "2i", 0.4802, 0.8863, 0.8405]], "relaxed_in": "r²SCAN+U (U = 1 eV on Cr and 2.7 eV on Mo)", "starting_structure": "a calculated one from the Materials Project"}, "values": {"magnetic_order": "antiferromagnetic", "kind_of_order_is_decided_in_this_method": true, "net_moment_μB_per_formula_unit": 0.0, "site_moments_μB": {"Cr": [2.38, -2.38]}, "list_of_orders": [{"order": "the ground state's order (spins opposed in none of the Cr–Cr pairs at 3.01 Å, all at 5.49 Å, none at 5.65 Å and all at 5.85 Å)", "energy_meV_per_magnetic_atom": -4.3}, {"order": "spins opposed in none of the Cr–Cr pairs at 3.01 Å, all at 5.49 Å, none at 5.65 Å and none at 5.85 Å", "energy_meV_per_magnetic_atom": -3.9}, {"order": "spins opposed in none of the Cr–Cr pairs at 3.01 Å, all at 5.49 Å, all at 5.65 Å and all at 5.85 Å", "energy_meV_per_magnetic_atom": -3.4}, {"order": "spins opposed in none of the Cr–Cr pairs at 3.01 Å, all at 5.49 Å, all at 5.65 Å and none at 5.85 Å", "energy_meV_per_magnetic_atom": -3.1}, {"order": "spins opposed in all of the Cr–Cr pairs at 3.01 Å, all at 5.49 Å, none at 5.65 Å and none at 5.85 Å", "energy_meV_per_magnetic_atom": -2.1}, {"order": "parallel spins", "energy_meV_per_magnetic_atom": 0}]}, "ground_state": {"method": "r²SCAN+U", "program": "dft", "energy_above_hull_meV_per_atom": 0}, "notes_on_the_results": {"notes": ["By their coarse meshes of k-points, the list's energies can be several meV off.", "Spins are parallel out to 3.01 Å, and opposed in all of the Cr–Cr pairs at 5.49 Å and in none at 5.65 Å. The spins form alternating (−1 1 1) layers, 4.8 Å apart.", "This is the lowest state found from 17 collinear starts. The list's distances and energies, per Cr, are from rougher runs with fewer k-points, on the structure relaxed from parallel spins. With the full k-points, and relaxed only where that promised a gain, this state lies 4.3 meV per Cr below parallel spins. Relaxing this order promised next to no gain, so its structure is the one to which the parallel start relaxed. The list leaves out further states, from −2.7 up."]}}